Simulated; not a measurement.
{"formula": "Eu2GeMoO8", "space_group": "I-4", "property": "effective masses", "method": {"name": "r²SCAN without spin–orbit coupling or phonons, as the bare bands' conductivity masses, averaged over each edge's carriers at 300 K", "program": "The DFT code and BoltzTraP2 26.3.1"}, "notes": ["A carrier's mass is the harmonic mean over directions.", "The distance to the next band is the least at one k-point, among the states within 0.1 eV of the edge.", "A density-of-states mass is that of one band with both spins which would hold as many carriers.", "Spin–orbit coupling on its heavy atoms can change the masses markedly.", "The moments are held in their order, which a real crystal may have lost at 300 K. Another order, even of nearly the same energy, can halve or double a heavy mass.", "Values are capped at 50 mₑ. A heavier mass is only rough, and the interpolation's noise can make it far too light.", "Coordinates of k are in the reciprocal axes of the conventional cell.", "The remaining notes are on the crystal's structure and ground state.", "r²SCAN puts Eu's filled 4f levels too high, which narrows the gap of a compound of divalent Eu or closes it, and its volume can be 5% too small. It also binds trivalent Eu too weakly, by about 0.6 eV for each Eu atom beyond its usual error, in our test against measurement.", "Beside the open 4f shell of trivalent Ce, Eu or Yb, the gap in r²SCAN usually opens at the 4f levels, and was 4 to 8 times too narrow in our tests on five oxides.", "r²SCAN can choose the wrong magnetic order, or give one to a crystal that really has none."], "caution": "Some of these results are doubtful; see the notes after them.", "structure": {"cell": {"a": 5.168, "c": 11.205}, "sites": [["Eu", "2a", 0, 0, 0], ["Eu", "2c", 0, 0.5, 0.25], ["Ge", "2b", 0, 0, 0.5], ["Mo", "2d", 0, 0.5, 0.75], ["O", "8g", 0.1516, 0.2474, 0.8322], ["O", "8g", 0.1621, 0.761, 0.4133]], "relaxed_in": "r²SCAN", "starting_structure": "a guess, made by putting other elements into another crystal's structure, and relaxing or resizing it with learned potentials"}, "values": {"electron_mass_mₑ": 11, "electron_masses_by_direction_mₑ": {"in the ab plane": 7.5, "along c": "over 50"}, "electron_density_of_states_mass_mₑ": 5.5, "effective_density_of_conduction_states_at_300_K_per_cm3": 3.2e+20, "conduction_bottom_at": "Γ", "distance_to_the_next_conduction_band_of_its_spin_eV": 0.04, "distance_to_the_conduction_bottom_of_the_other_spin_eV": 2.31, "hole_mass_mₑ": 5.1, "hole_masses_by_direction_mₑ": {"in the ab plane": 3.7, "along c": 24}, "hole_density_of_states_mass_mₑ": 7.5, "effective_density_of_valence_states_at_300_K_per_cm3": 5.1e+20, "valence_top_at": "zone-boundary point k = (0, 0, 1)", "distance_to_the_next_valence_band_of_its_spin_eV": 0.0, "distance_to_the_valence_top_of_the_other_spin_eV": 0.28}, "ground_state": {"method": "r²SCAN", "program": "dft", "energy_above_hull_meV_per_atom": 0, "magnetic_order": "ferromagnetic"}, "notes_on_the_results": {"notes": ["Electrons, whose edge lies at Γ: 7.54 mₑ in the ab plane and 62 along c, with a harmonic mean of 10.7. Their density-of-states mass, that of one band with both spins which would hold as many carriers as all their valleys do, is 5.48 mₑ. At the edge's own wavevector, the next band of its spin lies 0.16 eV higher. Among the states within 0.1 eV of the edge, that vertical distance falls to about 0.04 eV. The other spin's edge lies about 2.31 eV higher.", "Two bands of one spin meet at the valence top, to within 5 meV.", "HSE06 puts the valence top at zone-boundary point k = (0.5, 0, 0.5), so the holes' masses may differ from these.", "The gap of these bands, 0.40 eV, is well under HSE06's, 3.06, so their edges may be other states than the real ones, or have other shapes.", "The remaining notes are on the crystal's structure and ground state.", "Its Eu has a moment of about 6 μB, which marks it as trivalent, or nearly so. The real trivalent ion has no moment in its ground state, since its orbital moment, which is left out here, cancels its spin. r²SCAN also puts its one empty majority-spin 4f level at or just above the Fermi level, which closes any real gap or makes it far too narrow."], "on_the_method": {"known_error": "We have no test on magnets or on bands as narrow as its electrons' and holes', whose masses depend strongly on the functional, and whose real carriers often hop as small polarons."}}, "run_times": {"this_property": ["r²SCAN single point with band energies, 5 runs (12 atoms, 256 k-points, spin-polarised): from 12 s (bands at 67 k-points) to 85 s (bands at 291 k-points) on 16 vCPUs, summing to 3.8 min.", "BoltzTraP2, band interpolation and Boltzmann transport (12 atoms, 10 bands, 585 irreducible k-points): 10 s on 4 vCPUs (AMD EPYC).", "Together these used 61 vCPU-minutes."]}}